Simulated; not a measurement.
{"formula": "Cu2Nb3S6", "space_group": "P3m1", "property": "Bader charges", "method": {"name": "r²SCAN+rVV10, with Bader's analysis of the density", "program": "our DFT code", "known_error": "In our tests on over 100 crystals, our DFT code's and VASP's mean charges of an element differed by 0.01 e in the median, and by about 0.3 e at most, in perchlorates, where our DFT code's match a calculation with all the electrons."}, "notes": ["Sites are numbered by element in the order of the structure's list, and are given only where an element's atoms differ by 0.05 e or more.", "A Bader charge is not an oxidation state: in a salt it's usually smaller, and in an alloy it also counts how the atoms share the space.", "Our own script averages the atoms' charges, and gives any maximum of the density on a bond between two like atoms of a non-metal or metalloid to those atoms.", "Electrons between the atoms, as in an electride, count as an atom's unless the density has a maximum there."], "caution": "The crystal's structure or ground state is in some doubt; see the notes after the results.", "values": {"mean_charges_e": {"Cu": 0.45, "Nb": 1.58, "S": -0.94}, "charges_of_unlike_sites_e": {"Cu1": 0.36, "Cu2": 0.54, "Cu3": 0.54, "Cu4": 0.36, "Nb1": 1.53, "Nb2": 1.56, "Nb3": 1.56, "Nb4": 1.65, "Nb5": 1.66, "Nb6": 1.53, "S1": -0.87, "S2": -0.97, "S3": -0.87, "S4": -0.97, "S5": -0.84, "S6": -1.04, "S7": -1.04, "S8": -0.84, "S9": -1.06, "S10": -0.86, "S11": -1.06, "S12": -0.86}, "mean_basin_volumes_Å3": {"Cu": 12.5, "Nb": 13.1, "S": 21.0}}, "structure": {"cell": {"a": 3.361, "c": 38.858}, "sites": [["Cu", "1a", 0, 0, 0], ["Cu", "1a", 0, 0, 0.3275], ["Cu", "1a", 0, 0, 0.6533], ["Cu", "1b", "1/3", "2/3", 0.9588], ["Nb", "1a", 0, 0, 0.0749], ["Nb", "1a", 0, 0, 0.401], ["Nb", "1a", 0, 0, 0.7268], ["Nb", "1b", "1/3", "2/3", 0.2312], ["Nb", "1b", "1/3", "2/3", 0.557], ["Nb", "1b", "1/3", "2/3", 0.8839], ["S", "1a", 0, 0, 0.1923], ["S", "1a", 0, 0, 0.2714], ["S", "1a", 0, 0, 0.5181], ["S", "1a", 0, 0, 0.5972], ["S", "1a", 0, 0, 0.8444], ["S", "1a", 0, 0, 0.9248], ["S", "1b", "1/3", "2/3", 0.0339], ["S", "1b", "1/3", "2/3", 0.1144], ["S", "1b", "1/3", "2/3", 0.3596], ["S", "1b", "1/3", "2/3", 0.4401], ["S", "1b", "1/3", "2/3", 0.6854], ["S", "1b", "1/3", "2/3", 0.766]], "relaxed_in": "r²SCAN+rVV10", "starting_structure": "a calculated one from the Materials Project"}, "ground_state": {"method": "r²SCAN+rVV10", "program": "our DFT code", "energy_above_hull_meV_per_atom": 106, "magnetic_order": "ferromagnetic", "kind_of_order_is_decided_in_this_method": false}, "notes_on_the_results": {"notes": ["The remaining notes are on the crystal's structure and ground state.", "The crystal's relaxation moved far from the starting structure.", "The crystal lies 106 meV per atom above another structure of this formula, one from our own calculations in space group Cmc2_1.", "The magnetic order is undecided, since the lowest states are too close to rank with confidence. DFT often gives a metal weak moments that the real one lacks, so this one's may not be real."]}, "run_times": {"this_property": ["Our DFT code, r²SCAN+rVV10 single point with Bader charges (22 atoms, 225 k-points, spin-polarised): 2.5 min on 16 vCPUs (Intel Xeon)."]}}